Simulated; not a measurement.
{"formula": "AgHg2RhF8", "space_group": "P2/m", "property": "relaxed structure and formation energy", "method": {"name": "r²SCAN+rVV10", "program": "our DFT code", "known_error": "On layered crystals in our tests, it missed measured formation enthalpies by 0.08 eV per atom and volumes by 1.9% on average; but in 131 F-rich crystals, r²SCAN+rVV10, mostly without a U, made every volume smaller than the measured one, by 6% on average. Its competing phases and elements may have used any of our builds. Put on one zero, their energies agreed within 0.13 meV per atom in nine of ten, but about one magnetic run in fifty ended in another state."}, "notes": ["The values with spin–orbit coupling rest on a further run, with no atom moved. All the others leave it out. In our tests on six compounds, our DFT code and VASP differed by 0.01 eV per atom on average in the coupling's effect on the formation energy.", "The hull is built from a list of measured and predicted phases of these elements, in the same method. Most of those were relaxed by a learned potential and then loosely by DFT, which in a few left the potential's cell as it was.", "In our tests the cohesive energies of 22 transition metals missed by 0.4 eV per atom on average, and a compound carries its elements' errors in proportion.", "A label such as F1 counts that element's sites, in the structure's order.", "Our list of phases has no other structure of this formula, so none was compared.", "r²SCAN+rVV10 puts Cu's and Ag's filled d levels too high, so such a compound's gap is typically 1 to 2 eV too narrow, and can close."], "caution": "Some of these results are doubtful; see the notes after them.", "structure": {"cell": {"a": 4.225, "b": 7.397, "c": 5.28, "beta": 100.56}, "sites": [["Ag", "1a", 0, 0, 0], ["Hg", "2l", 0.5, 0.2468, 0.5], ["Rh", "1b", 0, 0.5, 0], ["F", "2m", 0.4543, 0, 0.743], ["F", "2n", 0.4239, 0.5, 0.2284], ["F", "4o", 0.0593, 0.2977, 0.766]], "relaxed_in": "r²SCAN+rVV10", "before_relaxation": {"source": "a calculated one from the Alexandria database", "space_group": "P2/m", "cell": {"a": 4.457, "b": 7.477, "c": 5.569, "beta": 104.48}, "sites": [["Ag", "1a", 0, 0, 0], ["Hg", "2l", 0.5, 0.2479, 0.5], ["Rh", "1b", 0, 0.5, 0], ["F", "2m", 0.4722, 0, 0.7404], ["F", "2n", 0.429, 0.5, 0.2213], ["F", "4o", 0.0378, 0.2988, 0.7691]]}}, "values": {"formation_energy_eV_per_atom": -1.608, "energy_above_hull_meV_per_atom": 38, "cohesive_energy_eV_per_atom": 3.07, "band_gap_eV": 0.57, "gap_is_direct": false, "least_direct_gap_eV": 0.71, "density_g_per_cm3": 7.82, "volume_Å3_per_atom": 13.52, "magnetic_order": "none", "formation_energy_with_spin_orbit_eV_per_atom": -1.597, "band_gap_with_spin_orbit_eV": 0.55, "least_direct_gap_with_spin_orbit_eV": 0.66, "dimensions_of_bonding": 3, "is_polar": false, "nearest_neighbours_Å": {"Rh–F": 1.97, "Hg–F": 2.26, "Ag–F": 2.45}, "neighbours": {"Ag": "8 F (2 at 2.45, 2 at 2.55 and 4 at 2.56 Å)", "Hg": "8 F at 2.26 to 2.56 Å [distorted HgF₈ cube]", "Rh": "6 F (2 at 1.97 and 4 at 1.99 Å) [RhF₆ octahedron, angles 80 to 100°]", "F1": "2 Hg at 2.26 Å and 2 Ag at 2.45 and 2.55 Å", "F2": "1 Rh at 1.97 Å and 2 Hg at 2.35 Å", "F3": "1 Rh at 1.99 Å, 2 Hg at 2.55 and 2.56 Å and 1 Ag at 2.56 Å"}, "shortest_distances_of_other_pairs_Å": {"Ag–Hg": 3.57, "Hg–Rh": 3.59, "Hg–Hg": 3.65, "Ag–Rh": 3.7}, "lowest_mixture_of_other_formulas": [{"formula": "HgF2", "space_group": "Pnma", "share_of_atoms": 0.5, "formation_energy_eV_per_atom": -1.662, "structure_is_from": "the Materials Project"}, {"formula": "Ag3RhF6", "space_group": "C2/m", "share_of_atoms": 0.278, "formation_energy_eV_per_atom": -1.466, "structure_is_from": "Alexandria"}, {"formula": "RhF3", "space_group": "R-3c", "share_of_atoms": 0.222, "formation_energy_eV_per_atom": -1.832, "structure_is_from": "the Materials Project"}], "energy_above_that_mixture_meV_per_atom": 38}, "notes_on_the_results": {"notes": ["DFT reaches this structure both by itself and after a learned potential has taken the relaxation's first steps. No distortion of lower symmetry was looked for, except any that an order of spins or orbitals brings, so the crystal may be unstable against one.", "With a gap as narrow as this crystal's, r²SCAN+rVV10 can put the wrong valley lowest, as it does in Ge.", "Through its 8 F, Ag shares edges with 2 Ag, 8 Hg and 2 Rh. Through its 8 F, Hg shares edges with 4 Ag, 4 Hg and 2 Rh, and corners with 2 Rh. Through its 6 F, Rh shares edges with 2 Ag and 4 Hg, and corners with 4 Hg.", "The crystal's strongest bonds, judged by their lengths, formed layers before its relaxation, and now form a three-dimensional network. A bond that joins them, Ag–F, has shortened from 2.84 to 2.55 Å.", "The formation energy is relative to fcc Ag, solid Hg, fcc Rh and F₂ molecules.", "The HgF₂ in the mixture lies 8 meV per atom below a measured form, which is in space group Fm-3m (COD 1010580).", "No lower state came from starting with parallel or opposed spins.", "The band gap is indirect, from the zone-boundary point k = (0.5, 0, −0.5) to Γ. The least direct gap lies at Γ. Here k is in the reciprocal axes of the conventional cell."]}, "run_times": {"relaxation_and_ground_state": ["The learned potential PET-MAD, first guess at the structure, which DFT may not use (12 atoms): 11 s on 4 vCPUs (Intel Xeon).", "Our DFT code, r²SCAN+rVV10 single point, 4 runs (12 atoms): from 10 s (72 k-points, light settings) to 23 s (60 k-points, spin-polarised) on 4 vCPUs (Intel Xeon), summing to 58 s.", "Our DFT code, r²SCAN+rVV10 single point, 3 runs: from 5 s (12 atoms, 256 k-points) to 11 s (24 atoms, 36 k-points, spin-polarised, light settings) on 16 vCPUs, summing to 24 s.", "Our DFT code, r²SCAN+rVV10 relaxation, 5 runs (12 atoms): from 4 s (63 k-points, 4 steps) to 9 s (120 k-points, 10 steps) on 16 vCPUs, summing to 35 s.", "Our DFT code, r²SCAN+rVV10 single point with band energies (12 atoms, 144 k-points, bands at 240 k-points): 5 s on 16 vCPUs (AMD EPYC).", "Our DFT code, r²SCAN+rVV10 single point with band energies (12 atoms, 144 k-points, bands at 10 k-points): 7 s on 4 vCPUs (AMD EPYC).", "Our DFT code, r²SCAN+rVV10+SOC single point with band energies (12 atoms, 72 k-points, bands at 13 k-points): 10 s on 16 vCPUs (Intel Xeon).", "Together these used 25 vCPU-minutes."]}}